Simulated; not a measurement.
{"formula": "BaPd4In2", "space_group": "I4/mcm", "property": "electric field gradients and quadrupole couplings", "method": {"name": "r²SCAN", "program": "our DFT code", "known_error": "In our tests on 74 crystals, 83 quadrupole couplings of various elements lay typically 10% from the measured ones, and within 25% four times in five, though small ones can be far off."}, "notes": ["The gradients are for atoms at rest. Vzz is the tensor's principal value of largest size. A coupling is the size of eQVzz/h, for the isotope's tabulated quadrupole moment Q (Stone, IAEA, INDC(NDS)-0833, 2021).", "Spin–orbit coupling is left out, which can move the gradients at and beside In. In our tests it moved some heavy elements' by next to nothing, and Bi's in Bi₂Se₃ by over half.", "The gradient at Pd is what is left of large parts that cancel. In our repeats of gradients over 0.3 × 10²¹ V/m² that passed our other checks, our DFT code's and VASP's sizes differed by over a quarter at 3 of 36 sites of Pd and 12 of 55 of Pt."], "caution": "Some of these results are doubtful; see the notes after them.", "values": {"sites": {"Ba": {"Vzz_1e21_V_per_m2": 15.6, "asymmetry": 0.0, "isotope": "137Ba", "quadrupole_coupling_size_MHz": 89.1, "highest_NQR_line_MHz": 44.6}, "Pd": {"Vzz_1e21_V_per_m2": 7.6, "asymmetry": 0.56, "isotope": "105Pd", "quadrupole_coupling_size_MHz": 121, "highest_NQR_line_MHz": 34.5}, "In": {"Vzz_1e21_V_per_m2": 11.2, "asymmetry": 0.25, "Vzz_axis": "at right angles to c", "isotope": "115In", "quadrupole_coupling_size_MHz": 209, "highest_NQR_line_MHz": 34.7}}}, "structure": {"cell": {"a": 8.302, "c": 8.506}, "sites": [["Ba", "4a", 0, 0, 0.25], ["Pd", "16l", 0.1447, 0.6447, 0.1634], ["In", "8h", 0.3497, 0.8497, 0]], "relaxed_in": "r²SCAN", "starting_structure": "a calculated one from the Alexandria database"}, "ground_state": {"method": "r²SCAN", "program": "our DFT code", "energy_above_hull_meV_per_atom": 13, "magnetic_order": "none"}, "notes_on_the_results": {"notes": ["By Löwdin's projections, In's p orbital along the axis of Vzz holds 0.60 electrons, and the two across it 0.72 each on average. These counts move charge from anions to cations, so they compare only between sites with like neighbours, and to about 0.03 electron. In our tests an imbalance of under 0.2 electron followed the gradient poorly.", "At Ba and Pd, a coarser mesh of k-points may change the gradient by up to a quarter, or by 0.04 × 10²¹ V/m² where it is small."]}, "run_times": {"this_property": ["Our DFT code, r²SCAN single point with electric field gradients (14 atoms, 9×9×9 k-mesh): 15 s on 16 vCPUs (AMD EPYC).", "Our DFT code, r²SCAN single point with electric field gradients (14 atoms, 7×7×7 k-mesh): 30 s on 4 vCPUs (AMD EPYC).", "Our DFT code, r²SCAN single point (14 atoms, 7×7×7 k-mesh): 53 s on 4 vCPUs (AMD EPYC).", "Together these used 9.5 vCPU-minutes."]}}